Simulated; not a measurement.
{"formula": "ZnGa3", "space_group": "P4/mmm", "property": "orbital make-up of the electronic states", "method": {"name": "r²SCAN, with Löwdin's projections of the states", "program": "our DFT code", "known_error": "In our tests on 61 crystals, our DFT code and VASP agreed within 0.05 eV on a centre and 1 point on a share nine times in ten, but another choice of orbitals often changes a share by 10 to 60% of itself, and typically moves a centre by 0.1 eV, or by 0.3 for an early metal's d and 0.7 for a metal's p."}, "notes": ["Our DFT code projects the states on free atoms' orbitals, made orthogonal by Löwdin's method, and our own script averages over energy, so counts and shares are approximate.", "A shell's centre is the mean energy of the middle 80% of its filled states, over all its element's atoms, and its marks are the means around their 10% and 90% points. Its count includes its share of the bonds, so a formally empty shell has one too.", "In our tests against measurement (in arXiv:1505.05245 and arXiv:2007.11150), r²SCAN put the d states of Zn and Cd 1.6 to 3.2 eV too high.", "Energies are from the Fermi level, and states are counted down to −17 eV. A shell may have gaps between its marks, so its centre is a mean and needn't be a level. Weight in a distant band can pull a mark far out, and the centre too.", "Densities of states are of both spins, and are converged to about 5%, except beside narrow peaks and in dips. Those at the Fermi level are averaged over about 0.1 eV, so beside a steep edge they take in its tail.", "The rest of the states lies in shells that aren't named, such as most elements' outer s, or in no orbital, as between the atoms. Most metals' empty p shells aren't projected on, so their neighbours' counts and shares take in part of that weight."], "caution": "The crystal's structure or ground state is in some doubt; see the notes after the results.", "structure": {"cell": {"a": 5.158, "c": 2.614}, "sites": [["Zn", "1a", 0, 0, 0], ["Ga", "1c", 0.5, 0.5, 0], ["Ga", "2e", 0, 0.5, 0.5]], "relaxed_in": "r²SCAN", "starting_structure": "a calculated one from the Alexandria database"}, "values": {"filled_shells": {"Zn 3d": {"electrons_per_atom": 10.0, "centre_eV": -7.73, "lower_mark_eV": -8.2, "upper_mark_eV": -7.3}, "Ga 4s": {"electrons_per_atom": 1.2, "centre_eV": -5.69, "lower_mark_eV": -10.3, "upper_mark_eV": -1.0}, "Ga 4p": {"electrons_per_atom": 2.1, "centre_eV": -4.34, "lower_mark_eV": -9.3, "upper_mark_eV": -0.7}}, "states_at_the_fermi_level_per_eV_per_atom": 0.37, "mean_states_per_eV_per_atom_in_ranges_from_the_fermi_level": {"−1.5 to 0 eV": 0.34, "−0.3 to 0 eV": 0.37, "0 to 0.3 eV": 0.36, "0 to 1.5 eV": 0.37}, "shares_at_the_fermi_level_percent": {"Ga 4p": 62, "Ga 4s": 23, "Zn 3d": 1, "the rest": 14}, "states_at_the_fermi_level_per_eV_per_atom_of_its_element": {"Zn 3d": 0.011, "Ga 4s": 0.12, "Ga 4p": 0.31}}, "ground_state": {"method": "r²SCAN", "program": "our DFT code", "energy_above_hull_meV_per_atom": 149, "magnetic_order": "none"}, "notes_on_the_results": {"notes": ["Within 1.5 eV of the Fermi level the density of states, per eV and atom and averaged over about 0.1 eV, is highest (0.40) at +1.00 eV. Within 1.5 eV of the Fermi level it is lowest (0.28) at −1.25 eV.", "The remaining notes are on the crystal's structure and ground state.", "The crystal's relaxation began in space group Pmm2 with 4 atoms in the primitive cell, and ended within 0.03 Å of the higher symmetry of space group P4/mmm.", "Another structure of this formula, one from the Materials Project in space group Pm-3m, lies 20 meV per atom below the crystal."]}, "run_times": {"this_property": ["Our DFT code, r²SCAN single point with density of states (4 atoms, 686 k-points, 4,225-point k-mesh for the density of states): 30 s on 4 vCPUs (Intel Xeon)."]}}